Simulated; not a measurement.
{"formula": "Y3Ir7B2", "space_group": "R-3m", "property": "electric field gradients and quadrupole couplings", "method": {"name": "r²SCAN", "program": "dft", "known_error": "These runs use's own PAW data, which differ from the ground state's."}, "notes": ["The gradients are for atoms at rest. Vzz is the tensor's principal value of largest size. A coupling is the size of eQVzz/h, for the isotope's tabulated quadrupole moment Q (Stone, IAEA, INDC(NDS)-0833, 2021). A site's number counts its element's sites in the structure's order.", "Spin–orbit coupling is left out, which can move the gradients at and beside Ir. In our tests it moved some heavy elements' by next to nothing, and Bi's in Bi₂Se₃ by over half."], "caution": "Some of these results are doubtful; see the notes after them.", "values": {"sites": {"Y1": {"Vzz_1e21_V_per_m2": 6.78, "asymmetry": 0.0}, "Y2": {"Vzz_1e21_V_per_m2": -0.47, "asymmetry": 0.0}, "Ir1": {"Vzz_1e21_V_per_m2": -24.8, "asymmetry": 0.0, "Vzz_axis": "along c", "isotope": "191Ir", "quadrupole_coupling_size_MHz": 490, "highest_NQR_line_MHz": 245}, "Ir2": {"Vzz_1e21_V_per_m2": -20.8, "asymmetry": 0.17, "Vzz_axis": "at 48° to its shortest bond (to B)", "isotope": "191Ir", "quadrupole_coupling_size_MHz": 410, "highest_NQR_line_MHz": 206}, "B": {"Vzz_1e21_V_per_m2": -0.47, "asymmetry": 0.0, "isotope": "11B", "quadrupole_coupling_size_MHz": 0.463, "highest_NQR_line_MHz": 0.232}}}, "structure": {"cell": {"a": 5.386, "c": 22.487}, "sites": [["Y", "3a", 0, 0, 0], ["Y", "6c", 0, 0, 0.1436], ["Ir", "3b", 0, 0, 0.5], ["Ir", "18h", 0.1665, 0.8335, 0.4026], ["B", "6c", 0, 0, 0.3352]], "relaxed_in": "r²SCAN", "starting_structure": "a calculated one from the Alexandria database"}, "ground_state": {"method": "r²SCAN", "program": "dft", "energy_above_hull_meV_per_atom": 32, "magnetic_order": "none"}, "notes_on_the_results": {"notes": ["By Löwdin's projections in the DFT code, Ir1's d orbitals hold 7.89 electrons, and dxy + dx²−y² − (dxz + dyz)/2 − dz² is +0.18, with z along the axis of Vzz; Ir2's d orbitals hold 7.93 electrons, and dxy + dx²−y² − (dxz + dyz)/2 − dz² is +0.25, with z along the axis of Vzz. These counts move charge from anions to cations, so they compare only between sites with like neighbours, and to about 0.03 electron. A positive imbalance makes Vzz more positive, but uneven p orbitals, which aren't counted, often outweigh it.", "The gradient at Ir1 and Ir2 is less sure than the known error says.", "At Y1, Y2 and B, a coarser mesh of k-points may change the gradient by up to a quarter, or by 0.04 × 10²¹ V/m² where it is small."]}, "run_times": {"this_property": ["r²SCAN single point with electric field gradients (12 atoms, 1,323 k-points): 37 s on 4 vCPUs (Intel Xeon).", "r²SCAN single point with electric field gradients on a coarser k-mesh as a check (12 atoms, 500 k-points): 64 s on 4 vCPUs (Intel Xeon).", "r²SCAN single point (12 atoms, 500 k-points): 27 s on 4 vCPUs (AMD EPYC).", "Together these used 8.5 vCPU-minutes."]}}